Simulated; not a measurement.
{"formula": "CoP4O11", "space_group": "P2_1/c", "property": "infrared spectrum", "method": {"name": "r²SCAN+U (U = 2.3 eV on Co), from the harmonic vibrations at Γ and the Born charges, with those charges from Berry phases, and with the electronic permittivity in HSE06", "program": "dft", "known_error": "In our tests of r²SCAN on 200 measured infrared and Raman lines of 41 crystals, half of the frequencies were within 1.6% and nine in ten within 7%, soft ones worst, but no intensity was compared with a measurement; none of those tests was on a magnet."}, "notes": ["In our tests HSE06's electronic permittivity was 5% below the measured one in MnO, and 7 to 25% below PBEsol+U's in four oxides.", "By symmetry, the optical modes are 48Ag + 48Bg, seen in Raman spectra alone; and 47Au + 46Bu, seen in infrared spectra alone.", "Only a few kinds of bond are examined in naming a mode's motion, so it may also stretch others.", "The lines are at their harmonic, transverse frequencies. Stability away from Γ wasn't calculated. Intensities are areas, averaged over directions and for a mole of the formula as it's written. A relative one has the largest as 100, and is null where symmetry forbids the line. Brackets give the direction of the field that is absorbed. Only the main shares of the kinetic energy are given.", "The remaining notes are on the crystal's structure and ground state.", "In our tests on oxides, the gap in r²SCAN with a U missed measured ones by 0.5 eV on average, and was about as often too wide as too narrow.", "r²SCAN+U can choose the wrong magnetic order, or give one to a crystal that really has none."], "caution": "Some of these results are doubtful; see the notes after them.", "values": {"infrared_active_lines": 93, "strongest_line_cm-1": 926, "its_intensity_km_per_mol": 2029, "total_intensity_km_per_mol": 11814, "highest_polar_longitudinal_frequency_cm-1": 1415, "lines": [{"frequency_cm-1": 22, "symmetry": "Au (∥ b)", "relative_intensity": 0, "raman_active": false, "kinetic_energy": "O 70%, P 20%"}, {"frequency_cm-1": 39, "symmetry": "Bg", "relative_intensity": null, "raman_active": true, "kinetic_energy": "O 85%"}, {"frequency_cm-1": 41, "symmetry": "Ag", "relative_intensity": null, "raman_active": true, "kinetic_energy": "O 57%, P 30%"}, {"frequency_cm-1": 48, "symmetry": "Bu (⊥ b)", "relative_intensity": 0, "raman_active": false, "kinetic_energy": "O 85%"}, {"frequency_cm-1": 51, "symmetry": "Au (∥ b)", "relative_intensity": 0, "raman_active": false, "kinetic_energy": "O 66%, P 25%"}, {"frequency_cm-1": 53, "symmetry": "Ag", "relative_intensity": null, "raman_active": true, "kinetic_energy": "O 59%, P 30%"}, {"frequency_cm-1": 54, "symmetry": "Bg", "relative_intensity": null, "raman_active": true, "kinetic_energy": "O 57%, P 26%, Co 17%"}, {"frequency_cm-1": 59, "symmetry": "Ag", "relative_intensity": null, "raman_active": true, "kinetic_energy": "O 76%, P 19%"}, {"frequency_cm-1": 62, "symmetry": "Au (∥ b)", "relative_intensity": 0, "raman_active": false, "kinetic_energy": "O 54%, P 30%, Co 15%"}, {"frequency_cm-1": 79, "symmetry": "Ag", "relative_intensity": null, "raman_active": true, "kinetic_energy": "O 61%, Co 22%, P 17%"}, {"frequency_cm-1": 86, "symmetry": "Bg", "relative_intensity": null, "raman_active": true, "kinetic_energy": "O 63%, P 19%, Co 19%"}, {"frequency_cm-1": 94, "symmetry": "Bg", "relative_intensity": null, "raman_active": true, "kinetic_energy": "O 73%, P 15%"}, {"frequency_cm-1": 95, "symmetry": "Bu (⊥ b)", "relative_intensity": 0, "raman_active": false, "kinetic_energy": "O 73%, P 26%"}, {"frequency_cm-1": 101, "symmetry": "Au (∥ b)", "relative_intensity": 0, "raman_active": false, "kinetic_energy": "O 76%, P 23%"}, {"frequency_cm-1": 104, "symmetry": "Ag", "relative_intensity": null, "raman_active": true, "kinetic_energy": "O 80%, P 18%"}, {"frequency_cm-1": 104, "symmetry": "Bg", "relative_intensity": null, "raman_active": true, "kinetic_energy": "O 68%, P 24%"}, {"frequency_cm-1": 104, "symmetry": "Bu (⊥ b)", "relative_intensity": 0, "raman_active": false, "kinetic_energy": "O 56%, P 29%"}, {"frequency_cm-1": 113, "symmetry": "Au (∥ b)", "relative_intensity": 0, "raman_active": false, "kinetic_energy": "O 89%"}, {"frequency_cm-1": 115, "symmetry": "Bg", "relative_intensity": null, "raman_active": true, "kinetic_energy": "O 71%, P 25%"}, {"frequency_cm-1": 115, "symmetry": "Ag", "relative_intensity": null, "raman_active": true, "kinetic_energy": "O 69%, P 27%"}, {"frequency_cm-1": 120, "symmetry": "Bu (⊥ b)", "relative_intensity": 0, "raman_active": false, "kinetic_energy": "O 74%, P 23%"}, {"frequency_cm-1": 125, "symmetry": "Ag", "relative_intensity": null, "raman_active": true, "kinetic_energy": "O 82%, P 18%"}, {"frequency_cm-1": 127, "symmetry": "Bu (⊥ b)", "relative_intensity": 0, "raman_active": false, "kinetic_energy": "O 72%, P 21%"}, {"frequency_cm-1": 129, "symmetry": "Bg", "relative_intensity": null, "raman_active": true, "kinetic_energy": "O 77%"}, {"frequency_cm-1": 130, "symmetry": "Au (∥ b)", "relative_intensity": 0, "raman_active": false, "kinetic_energy": "O 83%, P 16%"}, {"frequency_cm-1": 137, "symmetry": "Bg", "relative_intensity": null, "raman_active": true, "kinetic_energy": "O 77%, P 19%"}, {"frequency_cm-1": 140, "symmetry": "Ag", "relative_intensity": null, "raman_active": true, "kinetic_energy": "O 80%, P 17%"}, {"frequency_cm-1": 141, "symmetry": "Bu (⊥ b)", "relative_intensity": 0, "raman_active": false, "kinetic_energy": "O 69%, P 21%"}, {"frequency_cm-1": 145, "symmetry": "Au (∥ b)", "relative_intensity": 0, "raman_active": false, "kinetic_energy": "O 73%, P 21%"}, {"frequency_cm-1": 146, "symmetry": "Bg", "relative_intensity": null, "raman_active": true, "kinetic_energy": "O 79%, P 17%"}, {"frequency_cm-1": 157, "symmetry": "Ag", "relative_intensity": null, "raman_active": true, "kinetic_energy": "O 68%, Co 19%"}, {"frequency_cm-1": 159, "symmetry": "Au (∥ b)", "relative_intensity": 0, "raman_active": false, "kinetic_energy": "O 75%"}, {"frequency_cm-1": 160, "symmetry": "Bu (⊥ b)", "relative_intensity": 0, "raman_active": false, "kinetic_energy": "O 68%, Co 22%"}, {"frequency_cm-1": 165, "symmetry": "Bg", "relative_intensity": null, "raman_active": true, "kinetic_energy": "O 74%"}, {"frequency_cm-1": 168, "symmetry": "Bu (⊥ b)", "relative_intensity": 0, "raman_active": false, "kinetic_energy": "O 74%"}, {"frequency_cm-1": 173, "symmetry": "Au (∥ b)", "relative_intensity": 0, "raman_active": false, "kinetic_energy": "O 75%"}, {"frequency_cm-1": 177, "symmetry": "Ag", "relative_intensity": null, "raman_active": true, "kinetic_energy": "O 63%, Co 27%"}, {"frequency_cm-1": 188, "symmetry": "Au (∥ b)", "relative_intensity": 3, "raman_active": false, "kinetic_energy": "Co 53%, O 36%"}, {"frequency_cm-1": 192, "symmetry": "Bg", "relative_intensity": null, "raman_active": true, "kinetic_energy": "Co 50%, O 46%"}, {"frequency_cm-1": 194, "symmetry": "Ag", "relative_intensity": null, "raman_active": true, "kinetic_energy": "O 48%, Co 43%"}, {"frequency_cm-1": 198, "symmetry": "Bu (⊥ b)", "relative_intensity": 3, "raman_active": false, "kinetic_energy": "Co 60%, O 30%"}, {"frequency_cm-1": 198, "symmetry": "Au (∥ b)", "relative_intensity": 0, "raman_active": false, "kinetic_energy": "Co 54%, O 38%"}, {"frequency_cm-1": 200, "symmetry": "Bg", "relative_intensity": null, "raman_active": true, "kinetic_energy": "O 50%, Co 34%, P 16%"}, {"frequency_cm-1": 207, "symmetry": "Bg", "relative_intensity": null, "raman_active": true, "kinetic_energy": "O 62%, P 22%, Co 16%"}, {"frequency_cm-1": 211, "symmetry": "Ag", "relative_intensity": null, "raman_active": true, "kinetic_energy": "O 46%, Co 45%"}, {"frequency_cm-1": 223, "symmetry": "Bu (⊥ b)", "relative_intensity": 3, "raman_active": false, "kinetic_energy": "O 63%, Co 25%"}, {"frequency_cm-1": 225, "symmetry": "Bu (⊥ b)", "relative_intensity": 5, "raman_active": false, "kinetic_energy": "Co 47%, O 42%"}, {"frequency_cm-1": 226, "symmetry": "Au (∥ b)", "relative_intensity": 0, "raman_active": false, "kinetic_energy": "O 48%, Co 46%"}, {"frequency_cm-1": 228, "symmetry": "Bg", "relative_intensity": null, "raman_active": true, "kinetic_energy": "Co 49%, O 41%"}, {"frequency_cm-1": 233, "symmetry": "Ag", "relative_intensity": null, "raman_active": true, "kinetic_energy": "O 59%, Co 33%"}, {"frequency_cm-1": 238, "symmetry": "Bu (⊥ b)", "relative_intensity": 0, "raman_active": false, "kinetic_energy": "O 78%"}, {"frequency_cm-1": 248, "symmetry": "Ag", "relative_intensity": null, "raman_active": true, "kinetic_energy": "O 52%, Co 26%, P 22%"}, {"frequency_cm-1": 253, "symmetry": "Au (∥ b)", "relative_intensity": 0, "raman_active": false, "kinetic_energy": "O 68%, P 21%"}, {"frequency_cm-1": 258, "symmetry": "Au (∥ b)", "relative_intensity": 0, "raman_active": false, "kinetic_energy": "O 68%, Co 23%"}, {"frequency_cm-1": 266, "symmetry": "Bu (⊥ b)", "relative_intensity": 0, "raman_active": false, "kinetic_energy": "O 92%"}, {"frequency_cm-1": 267, "symmetry": "Ag", "relative_intensity": null, "raman_active": true, "kinetic_energy": "O 75%, P 22%"}, {"frequency_cm-1": 278, "symmetry": "Bu (⊥ b)", "relative_intensity": 0, "raman_active": false, "kinetic_energy": "O 93%"}, {"frequency_cm-1": 280, "symmetry": "Ag", "relative_intensity": null, "raman_active": true, "kinetic_energy": "O 78%"}, {"frequency_cm-1": 281, "symmetry": "Bg", "relative_intensity": null, "raman_active": true, "kinetic_energy": "O 62%, Co 26%"}, {"frequency_cm-1": 284, "symmetry": "Au (∥ b)", "relative_intensity": 0, "raman_active": false, "kinetic_energy": "O 87%"}, {"frequency_cm-1": 287, "symmetry": "Bg", "relative_intensity": null, "raman_active": true, "kinetic_energy": "O 83%, P 16%"}, {"frequency_cm-1": 287, "symmetry": "Ag", "relative_intensity": null, "raman_active": true, "kinetic_energy": "O 85%"}, {"frequency_cm-1": 294, "symmetry": "Au (∥ b)", "relative_intensity": 1, "raman_active": false, "kinetic_energy": "O 87%"}, {"frequency_cm-1": 298, "symmetry": "Bu (⊥ b)", "relative_intensity": 1, "raman_active": false, "kinetic_energy": "O 82%"}, {"frequency_cm-1": 306, "symmetry": "Bg", "relative_intensity": null, "raman_active": true, "kinetic_energy": "O 77%, P 19%"}, {"frequency_cm-1": 314, "symmetry": "Bu (⊥ b)", "relative_intensity": 7, "raman_active": false, "kinetic_energy": "O 68%, Co 18%"}, {"frequency_cm-1": 314, "symmetry": "Au (∥ b)", "relative_intensity": 1, "raman_active": false, "kinetic_energy": "O 90%"}, {"frequency_cm-1": 316, "symmetry": "Ag", "relative_intensity": null, "raman_active": true, "kinetic_energy": "O 85%"}, {"frequency_cm-1": 319, "symmetry": "Bu (⊥ b)", "relative_intensity": 0, "raman_active": false, "kinetic_energy": "O 91%"}, {"frequency_cm-1": 323, "symmetry": "Bg", "relative_intensity": null, "raman_active": true, "kinetic_energy": "O 78%, P 19%"}, {"frequency_cm-1": 324, "symmetry": "Ag", "relative_intensity": null, "raman_active": true, "kinetic_energy": "O 85%"}, {"frequency_cm-1": 324, "symmetry": "Au (∥ b)", "relative_intensity": 1, "raman_active": false, "kinetic_energy": "O 78%"}, {"frequency_cm-1": 333, "symmetry": "Bu (⊥ b)", "relative_intensity": 0, "raman_active": false, "kinetic_energy": "O 93%"}, {"frequency_cm-1": 337, "symmetry": "Bg", "relative_intensity": null, "raman_active": true, "kinetic_energy": "O 80%, P 18%"}, {"frequency_cm-1": 354, "symmetry": "Au (∥ b)", "relative_intensity": 0, "raman_active": false, "kinetic_energy": "O 84%"}, {"frequency_cm-1": 354, "symmetry": "Ag", "relative_intensity": null, "raman_active": true, "kinetic_energy": "O 80%, P 18%"}, {"frequency_cm-1": 356, "symmetry": "Bg", "relative_intensity": null, "raman_active": true, "kinetic_energy": "O 80%, P 17%"}, {"frequency_cm-1": 373, "symmetry": "Au (∥ b)", "relative_intensity": 1, "raman_active": false, "kinetic_energy": "O 85%"}, {"frequency_cm-1": 379, "symmetry": "Ag", "relative_intensity": null, "raman_active": true, "kinetic_energy": "O 79%, P 18%"}, {"frequency_cm-1": 380, "symmetry": "Bg", "relative_intensity": null, "raman_active": true, "kinetic_energy": "O 82%, P 16%"}, {"frequency_cm-1": 388, "symmetry": "Bu (⊥ b)", "relative_intensity": 0, "raman_active": false, "kinetic_energy": "O 89%"}, {"frequency_cm-1": 389, "symmetry": "Bg", "relative_intensity": null, "raman_active": true, "kinetic_energy": "O 76%, P 17%"}, {"frequency_cm-1": 390, "symmetry": "Au (∥ b)", "relative_intensity": 9, "raman_active": false, "kinetic_energy": "O 84%"}, {"frequency_cm-1": 394, "symmetry": "Bu (⊥ b)", "relative_intensity": 0, "raman_active": false, "kinetic_energy": "O 88%"}, {"frequency_cm-1": 400, "symmetry": "Ag", "relative_intensity": null, "raman_active": true, "kinetic_energy": "O 80%, P 17%"}, {"frequency_cm-1": 400, "symmetry": "Au (∥ b)", "relative_intensity": 0, "raman_active": false, "kinetic_energy": "O 87%"}, {"frequency_cm-1": 403, "symmetry": "Bg", "relative_intensity": null, "raman_active": true, "kinetic_energy": "O 73%, P 25%"}, {"frequency_cm-1": 405, "symmetry": "Ag", "relative_intensity": null, "raman_active": true, "kinetic_energy": "O 78%, P 20%"}, {"frequency_cm-1": 406, "symmetry": "Bu (⊥ b)", "relative_intensity": 0, "raman_active": false, "kinetic_energy": "O 87%"}, {"frequency_cm-1": 406, "symmetry": "Bg", "relative_intensity": null, "raman_active": true, "kinetic_energy": "O 89%"}, {"frequency_cm-1": 410, "symmetry": "Ag", "relative_intensity": null, "raman_active": true, "kinetic_energy": "O 85%"}, {"frequency_cm-1": 419, "symmetry": "Au (∥ b)", "relative_intensity": 20, "raman_active": false, "kinetic_energy": "O 79%, P 20%"}, {"frequency_cm-1": 426, "symmetry": "Bg", "relative_intensity": null, "raman_active": true, "kinetic_energy": "O 66%, P 33%"}, {"frequency_cm-1": 435, "symmetry": "Au (∥ b)", "relative_intensity": 1, "raman_active": false, "kinetic_energy": "O 66%, P 34%"}, {"frequency_cm-1": 435, "symmetry": "Ag", "relative_intensity": null, "raman_active": true, "kinetic_energy": "O 66%, P 33%"}, {"frequency_cm-1": 435, "symmetry": "Bg", "relative_intensity": null, "raman_active": true, "kinetic_energy": "O 79%, P 21%"}, {"frequency_cm-1": 435, "symmetry": "Bu (⊥ b)", "relative_intensity": 6, "raman_active": false, "kinetic_energy": "O 61%, P 38%"}, {"frequency_cm-1": 443, "symmetry": "Ag", "relative_intensity": null, "raman_active": true, "kinetic_energy": "O 57%, P 42%"}, {"frequency_cm-1": 451, "symmetry": "Ag", "relative_intensity": null, "raman_active": true, "kinetic_energy": "O 70%, P 29%"}, {"frequency_cm-1": 454, "symmetry": "Bu (⊥ b)", "relative_intensity": 22, "raman_active": false, "kinetic_energy": "O 61%, P 37%"}, {"frequency_cm-1": 464, "symmetry": "Bg", "relative_intensity": null, "raman_active": true, "kinetic_energy": "O 75%, P 22%"}, {"frequency_cm-1": 465, "symmetry": "Bu (⊥ b)", "relative_intensity": 0, "raman_active": false, "kinetic_energy": "O 67%, P 30%"}, {"frequency_cm-1": 468, "symmetry": "Ag", "relative_intensity": null, "raman_active": true, "kinetic_energy": "O 74%, P 25%"}, {"frequency_cm-1": 472, "symmetry": "Au (∥ b)", "relative_intensity": 9, "raman_active": false, "kinetic_energy": "O 72%, P 28%"}, {"frequency_cm-1": 476, "symmetry": "Bu (⊥ b)", "relative_intensity": 4, "raman_active": false, "kinetic_energy": "O 75%, P 24%"}, {"frequency_cm-1": 476, "symmetry": "Au (∥ b)", "relative_intensity": 2, "raman_active": false, "kinetic_energy": "O 69%, P 29%"}, {"frequency_cm-1": 478, "symmetry": "Bg", "relative_intensity": null, "raman_active": true, "kinetic_energy": "O 75%, P 25%"}, {"frequency_cm-1": 498, "symmetry": "Bu (⊥ b)", "relative_intensity": 8, "raman_active": false, "kinetic_energy": "O 77%, P 23%"}, {"frequency_cm-1": 499, "symmetry": "Ag", "relative_intensity": null, "raman_active": true, "kinetic_energy": "O 78%, P 21%"}, {"frequency_cm-1": 499, "symmetry": "Au (∥ b)", "relative_intensity": 13, "raman_active": false, "kinetic_energy": "O 68%, P 31%"}, {"frequency_cm-1": 504, "symmetry": "Bu (⊥ b)", "relative_intensity": 0, "raman_active": false, "kinetic_energy": "O 61%, P 39%"}, {"frequency_cm-1": 514, "symmetry": "Au (∥ b)", "relative_intensity": 1, "raman_active": false, "kinetic_energy": "O 75%, P 24%"}, {"frequency_cm-1": 518, "symmetry": "Bu (⊥ b)", "relative_intensity": 1, "raman_active": false, "kinetic_energy": "O 75%, P 24%"}, {"frequency_cm-1": 520, "symmetry": "Ag", "relative_intensity": null, "raman_active": true, "kinetic_energy": "O 73%, P 26%"}, {"frequency_cm-1": 524, "symmetry": "Au (∥ b)", "relative_intensity": 1, "raman_active": false, "kinetic_energy": "O 71%, P 28%"}, {"frequency_cm-1": 534, "symmetry": "Bu (⊥ b)", "relative_intensity": 2, "raman_active": false, "kinetic_energy": "O 77%, P 23%"}, {"frequency_cm-1": 537, "symmetry": "Bg", "relative_intensity": null, "raman_active": true, "kinetic_energy": "O 72%, P 28%"}, {"frequency_cm-1": 542, "symmetry": "Bg", "relative_intensity": null, "raman_active": true, "kinetic_energy": "O 67%, P 31%"}, {"frequency_cm-1": 545, "symmetry": "Au (∥ b)", "relative_intensity": 1, "raman_active": false, "kinetic_energy": "O 65%, P 35%"}, {"frequency_cm-1": 574, "symmetry": "Bg", "relative_intensity": null, "raman_active": true, "kinetic_energy": "O 77%, P 22%"}, {"frequency_cm-1": 577, "symmetry": "Au (∥ b)", "relative_intensity": 0, "raman_active": false, "kinetic_energy": "O 78%, P 21%"}, {"frequency_cm-1": 578, "symmetry": "Ag", "relative_intensity": null, "raman_active": true, "kinetic_energy": "O 69%, P 29%"}, {"frequency_cm-1": 585, "symmetry": "Bu (⊥ b)", "relative_intensity": 1, "raman_active": false, "kinetic_energy": "O 67%, P 31%"}, {"frequency_cm-1": 585, "symmetry": "Ag", "relative_intensity": null, "raman_active": true, "kinetic_energy": "O 67%, P 32%"}, {"frequency_cm-1": 589, "symmetry": "Bg", "relative_intensity": null, "raman_active": true, "kinetic_energy": "O 69%, P 30%"}, {"frequency_cm-1": 621, "symmetry": "Ag", "relative_intensity": null, "raman_active": true, "kinetic_energy": "O 62%, P 38%"}, {"frequency_cm-1": 622, "symmetry": "Bu (⊥ b)", "relative_intensity": 2, "raman_active": false, "kinetic_energy": "O 57%, P 43%"}, {"frequency_cm-1": 640, "symmetry": "Bg", "relative_intensity": null, "raman_active": true, "kinetic_energy": "O 61%, P 39%"}, {"frequency_cm-1": 641, "symmetry": "Au (∥ b)", "relative_intensity": 2, "raman_active": false, "kinetic_energy": "P 54%, O 46%"}, {"frequency_cm-1": 664, "symmetry": "Ag", "relative_intensity": null, "raman_active": true, "kinetic_energy": "O 62%, P 38%"}, {"frequency_cm-1": 676, "symmetry": "Bu (⊥ b)", "relative_intensity": 8, "raman_active": false, "kinetic_energy": "P 56%, O 43%"}, {"frequency_cm-1": 678, "symmetry": "Bg", "relative_intensity": null, "raman_active": true, "kinetic_energy": "P 53%, O 47%"}, {"frequency_cm-1": 682, "symmetry": "Au (∥ b)", "relative_intensity": 6, "raman_active": false, "kinetic_energy": "P 63%, O 37%"}, {"frequency_cm-1": 730, "symmetry": "Bg", "relative_intensity": null, "raman_active": true, "kinetic_energy": "P 65%, O 35%"}, {"frequency_cm-1": 733, "symmetry": "Au (∥ b)", "relative_intensity": 0, "raman_active": false, "kinetic_energy": "P 63%, O 37%"}, {"frequency_cm-1": 740, "symmetry": "Ag", "relative_intensity": null, "raman_active": true, "kinetic_energy": "P 73%, O 27%", "motion": "stretches P–O"}, {"frequency_cm-1": 743, "symmetry": "Bu (⊥ b)", "relative_intensity": 4, "raman_active": false, "kinetic_energy": "P 70%, O 30%", "motion": "stretches P–O"}, {"frequency_cm-1": 751, "symmetry": "Au (∥ b)", "relative_intensity": 5, "raman_active": false, "kinetic_energy": "O 52%, P 47%", "motion": "stretches P–O"}, {"frequency_cm-1": 766, "symmetry": "Bu (⊥ b)", "relative_intensity": 10, "raman_active": false, "kinetic_energy": "O 50%, P 50%", "motion": "stretches P–O"}, {"frequency_cm-1": 766, "symmetry": "Bg", "relative_intensity": null, "raman_active": true, "kinetic_energy": "P 61%, O 39%", "motion": "stretches P–O"}, {"frequency_cm-1": 776, "symmetry": "Ag", "relative_intensity": null, "raman_active": true, "kinetic_energy": "P 58%, O 42%", "motion": "stretches P–O"}, {"frequency_cm-1": 777, "symmetry": "Au (∥ b)", "relative_intensity": 0, "raman_active": false, "kinetic_energy": "P 63%, O 37%"}, {"frequency_cm-1": 778, "symmetry": "Bu (⊥ b)", "relative_intensity": 2, "raman_active": false, "kinetic_energy": "P 58%, O 42%", "motion": "stretches P–O"}, {"frequency_cm-1": 781, "symmetry": "Ag", "relative_intensity": null, "raman_active": true, "kinetic_energy": "P 53%, O 47%", "motion": "stretches P–O"}, {"frequency_cm-1": 781, "symmetry": "Bg", "relative_intensity": null, "raman_active": true, "kinetic_energy": "P 55%, O 45%", "motion": "stretches P–O"}, {"frequency_cm-1": 926, "symmetry": "Au (∥ b)", "relative_intensity": 100, "raman_active": false, "kinetic_energy": "O 85%", "motion": "stretches P–O"}, {"frequency_cm-1": 941, "symmetry": "Ag", "relative_intensity": null, "raman_active": true, "kinetic_energy": "O 71%, P 28%", "motion": "stretches P–O"}, {"frequency_cm-1": 941, "symmetry": "Bg", "relative_intensity": null, "raman_active": true, "kinetic_energy": "O 72%, P 28%", "motion": "stretches P–O"}, {"frequency_cm-1": 952, "symmetry": "Bu (⊥ b)", "relative_intensity": 28, "raman_active": false, "kinetic_energy": "O 74%, P 26%", "motion": "stretches P–O"}, {"frequency_cm-1": 952, "symmetry": "Ag", "relative_intensity": null, "raman_active": true, "kinetic_energy": "O 74%, P 26%", "motion": "stretches P–O"}, {"frequency_cm-1": 1007, "symmetry": "Bu (⊥ b)", "relative_intensity": 47, "raman_active": false, "kinetic_energy": "O 81%, P 19%", "motion": "stretches P–O"}, {"frequency_cm-1": 1011, "symmetry": "Bg", "relative_intensity": null, "raman_active": true, "kinetic_energy": "O 82%, P 18%", "motion": "stretches P–O"}, {"frequency_cm-1": 1020, "symmetry": "Ag", "relative_intensity": null, "raman_active": true, "kinetic_energy": "O 81%, P 19%", "motion": "stretches P–O"}, {"frequency_cm-1": 1042, "symmetry": "Au (∥ b)", "relative_intensity": 0, "raman_active": false, "kinetic_energy": "O 80%, P 20%", "motion": "stretches P–O"}, {"frequency_cm-1": 1045, "symmetry": "Au (∥ b)", "relative_intensity": 15, "raman_active": false, "kinetic_energy": "O 76%, P 24%", "motion": "stretches P–O"}, {"frequency_cm-1": 1056, "symmetry": "Bg", "relative_intensity": null, "raman_active": true, "kinetic_energy": "O 82%, P 18%", "motion": "stretches P–O"}, {"frequency_cm-1": 1062, "symmetry": "Bu (⊥ b)", "relative_intensity": 3, "raman_active": false, "kinetic_energy": "O 80%, P 20%", "motion": "stretches P–O"}, {"frequency_cm-1": 1065, "symmetry": "Bu (⊥ b)", "relative_intensity": 26, "raman_active": false, "kinetic_energy": "O 78%, P 22%", "motion": "stretches P–O"}, {"frequency_cm-1": 1070, "symmetry": "Ag", "relative_intensity": null, "raman_active": true, "kinetic_energy": "O 84%, P 16%", "motion": "stretches P–O"}, {"frequency_cm-1": 1090, "symmetry": "Au (∥ b)", "relative_intensity": 12, "raman_active": false, "kinetic_energy": "O 78%, P 22%", "motion": "stretches P–O"}, {"frequency_cm-1": 1118, "symmetry": "Bg", "relative_intensity": null, "raman_active": true, "kinetic_energy": "O 77%, P 23%", "motion": "stretches P–O"}, {"frequency_cm-1": 1121, "symmetry": "Ag", "relative_intensity": null, "raman_active": true, "kinetic_energy": "O 96%", "motion": "stretches P–O"}, {"frequency_cm-1": 1128, "symmetry": "Bg", "relative_intensity": null, "raman_active": true, "kinetic_energy": "O 91%", "motion": "stretches P–O"}, {"frequency_cm-1": 1129, "symmetry": "Bu (⊥ b)", "relative_intensity": 2, "raman_active": false, "kinetic_energy": "O 93%", "motion": "stretches P–O"}, {"frequency_cm-1": 1138, "symmetry": "Au (∥ b)", "relative_intensity": 0, "raman_active": false, "kinetic_energy": "O 89%", "motion": "stretches P–O"}, {"frequency_cm-1": 1167, "symmetry": "Ag", "relative_intensity": null, "raman_active": true, "kinetic_energy": "O 80%, P 20%", "motion": "stretches P–O"}, {"frequency_cm-1": 1178, "symmetry": "Bg", "relative_intensity": null, "raman_active": true, "kinetic_energy": "O 78%, P 22%", "motion": "stretches P–O"}, {"frequency_cm-1": 1179, "symmetry": "Au (∥ b)", "relative_intensity": 10, "raman_active": false, "kinetic_energy": "O 80%, P 20%", "motion": "stretches P–O"}, {"frequency_cm-1": 1182, "symmetry": "Bu (⊥ b)", "relative_intensity": 9, "raman_active": false, "kinetic_energy": "O 78%, P 22%", "motion": "stretches P–O"}, {"frequency_cm-1": 1192, "symmetry": "Ag", "relative_intensity": null, "raman_active": true, "kinetic_energy": "O 76%, P 23%", "motion": "stretches P–O"}, {"frequency_cm-1": 1195, "symmetry": "Au (∥ b)", "relative_intensity": 0, "raman_active": false, "kinetic_energy": "O 77%, P 23%", "motion": "stretches P–O"}, {"frequency_cm-1": 1198, "symmetry": "Bu (⊥ b)", "relative_intensity": 18, "raman_active": false, "kinetic_energy": "O 76%, P 24%", "motion": "stretches P–O"}, {"frequency_cm-1": 1199, "symmetry": "Bg", "relative_intensity": null, "raman_active": true, "kinetic_energy": "O 76%, P 24%", "motion": "stretches P–O"}, {"frequency_cm-1": 1283, "symmetry": "Au (∥ b)", "relative_intensity": 6, "raman_active": false, "kinetic_energy": "O 60%, P 40%", "motion": "stretches P–O"}, {"frequency_cm-1": 1291, "symmetry": "Bu (⊥ b)", "relative_intensity": 43, "raman_active": false, "kinetic_energy": "O 60%, P 40%", "motion": "stretches P–O"}, {"frequency_cm-1": 1292, "symmetry": "Ag", "relative_intensity": null, "raman_active": true, "kinetic_energy": "O 60%, P 40%", "motion": "stretches P–O"}, {"frequency_cm-1": 1294, "symmetry": "Bg", "relative_intensity": null, "raman_active": true, "kinetic_energy": "O 60%, P 40%", "motion": "stretches P–O"}, {"frequency_cm-1": 1305, "symmetry": "Bu (⊥ b)", "relative_intensity": 10, "raman_active": false, "kinetic_energy": "O 61%, P 39%", "motion": "stretches P–O"}, {"frequency_cm-1": 1305, "symmetry": "Au (∥ b)", "relative_intensity": 0, "raman_active": false, "kinetic_energy": "O 61%, P 39%", "motion": "stretches P–O"}, {"frequency_cm-1": 1312, "symmetry": "Ag", "relative_intensity": null, "raman_active": true, "kinetic_energy": "O 61%, P 39%", "motion": "stretches P–O"}, {"frequency_cm-1": 1313, "symmetry": "Bg", "relative_intensity": null, "raman_active": true, "kinetic_energy": "O 61%, P 39%", "motion": "stretches P–O"}, {"frequency_cm-1": 1327, "symmetry": "Bu (⊥ b)", "relative_intensity": 0, "raman_active": false, "kinetic_energy": "O 55%, P 45%", "motion": "stretches P–O"}, {"frequency_cm-1": 1327, "symmetry": "Au (∥ b)", "relative_intensity": 0, "raman_active": false, "kinetic_energy": "O 55%, P 45%", "motion": "stretches P–O"}, {"frequency_cm-1": 1329, "symmetry": "Ag", "relative_intensity": null, "raman_active": true, "kinetic_energy": "O 55%, P 45%", "motion": "stretches P–O"}, {"frequency_cm-1": 1329, "symmetry": "Bg", "relative_intensity": null, "raman_active": true, "kinetic_energy": "O 55%, P 45%", "motion": "stretches P–O"}, {"frequency_cm-1": 1344, "symmetry": "Au (∥ b)", "relative_intensity": 1, "raman_active": false, "kinetic_energy": "O 55%, P 45%", "motion": "stretches P–O"}, {"frequency_cm-1": 1346, "symmetry": "Bu (⊥ b)", "relative_intensity": 74, "raman_active": false, "kinetic_energy": "O 55%, P 45%", "motion": "stretches P–O"}, {"frequency_cm-1": 1346, "symmetry": "Ag", "relative_intensity": null, "raman_active": true, "kinetic_energy": "O 55%, P 45%", "motion": "stretches P–O"}, {"frequency_cm-1": 1346, "symmetry": "Bg", "relative_intensity": null, "raman_active": true, "kinetic_energy": "O 55%, P 45%", "motion": "stretches P–O"}]}, "structure": {"cell": {"a": 5.374, "b": 22.308, "c": 7.461, "beta": 110.2}, "sites": [["Co", "4e", 0.0044, 0.1141, 0.3707], ["P", "4e", 0.3077, 0.072, 0.8118], ["P", "4e", 0.3219, 0.6783, 0.5522], ["P", "4e", 0.3957, 0.6955, 0.9654], ["P", "4e", 0.4019, 0.0355, 0.2061], ["O", "4e", 0.0733, 0.076, 0.6396], ["O", "4e", 0.0862, 0.655, 0.4031], ["O", "4e", 0.1914, 0.6825, 0.0499], ["O", "4e", 0.2192, 0.0454, 0.3108], ["O", "4e", 0.2324, 0.0451, 0.9793], ["O", "4e", 0.2538, 0.6943, 0.7337], ["O", "4e", 0.3409, 0.5658, 0.2524], ["O", "4e", 0.3519, 0.1632, 0.4856], ["O", "4e", 0.4289, 0.1357, 0.8837], ["O", "4e", 0.4473, 0.5369, 0.7036], ["O", "4e", 0.462, 0.7334, 0.4974]], "relaxed_in": "r²SCAN+U (U = 2.3 eV on Co)", "starting_structure": "a measured one from the Crystallography Open Database"}, "ground_state": {"method": "r²SCAN+U", "program": "dft", "energy_above_hull_meV_per_atom": 0, "magnetic_order": "ferromagnetic", "kind_of_order_is_decided_in_this_method": false}, "notes_on_the_results": {"notes": ["The Born charges, as means over directions and each element's atoms, are 2.47 for Co, 3.64 for P and −1.55 for O. A line's dipole needn't follow from the mean Born charges, since their principal values run from −3.52 to −0.82 for O.", "The lowest vibration at Γ, at 22 cm⁻¹, is too near zero to tell whether the crystal would distort.", "The remaining notes are on the crystal's structure and ground state.", "The magnetic order is undecided, since the lowest states are too close to rank with confidence.", "The gap depends on the order: in r²SCAN+U and on the same k-points, another state, with opposed spins and no net moment, has a gap that is 0.14 eV wider."]}, "run_times": {"this_property": ["r²SCAN+U finite-difference Γ-point phonons with their ground state (64 atoms, 15 k-points, spin-polarised): 56 min on 16 vCPUs (AMD EPYC).", "r²SCAN+U single point with Berry-phase polarisation, 97 runs (64 atoms, 30 k-points, spin-polarised): 43 s to 2.4 min each on 16 vCPUs, summing to 2.5 h.", "HSE06 single point (64 atoms, 6 k-points, spin-polarised): 24 min on 16 vCPUs (AMD EPYC).", "HSE06 DFPT permittivity and Born charges with their ground state (64 atoms, 6 k-points, further k-points of its own for the field's response, spin-polarised): 18 min on 32 vCPUs (AMD EPYC).", "Together these used 71 vCPU-hours."]}}